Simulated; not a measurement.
{"series": "Loss of py from In(py)Z3 as a neutral molecule, in the gas", "what_changes": "the ligand Z, which stays", "about": "These values are gathered from the members' own records, and the series may have further members that aren't given here. A pair of members is compared in the methods that have both. The methods disagree on it if two put it in opposite orders, each by more than any stated margin, and it's otherwise too close to tell if one is within that margin. Signs are counted likewise. A percentage is null where the mean size is within the margin. Agreement between methods doesn't show that they're right.", "quantities": [{"quantity": "the reaction's enthalpy at 298 K, in kJ/mol", "methods_and_checks": ["Single points, in Gaussian bases, on PBE0-D3(BJ) structures, with shared vibrational and spin–orbit terms. CCSD(T) is in a triple-zeta basis, with MP2's correction to quadruple zeta. A member may never have been made. The check that follows covers only the members that are marked as within it. On 25 measured binding enthalpies of neutral ligands (mostly CO on transition metals, and amines and ethers on group 13), ωB97M-V is off by a mean of 13 kJ/mol (12%), and misses the marks that were set beforehand."], "members": [{"member": "InH3(py) (Z = H)", "note": "It's within the check.", "ωB97M-V": 80.2, "PBE0-D3(BJ)": 80.0, "r²SCAN-D4": 83.9, "ωB97M(2)": 84.3, "CCSD(T)": 82.8}, {"member": "InMe3(py) (Z = Me)", "note": "It's within the check.", "ωB97M-V": 71.4, "PBE0-D3(BJ)": 68.5, "r²SCAN-D4": 72.3, "ωB97M(2)": 74.4, "CCSD(T)": 74.5}, {"member": "InF3(py) (Z = F)", "note": "It's within the check.", "ωB97M-V": 152.4, "PBE0-D3(BJ)": 149.9, "r²SCAN-D4": 152.7, "ωB97M(2)": 155.4, "CCSD(T)": 156.2}, {"member": "InCl3(py) (Z = Cl)", "note": "It's within the check.", "ωB97M-V": 135.9, "PBE0-D3(BJ)": 133.3, "r²SCAN-D4": 135.6, "ωB97M(2)": 140.0, "CCSD(T)": 138.4}, {"member": "InBr3(py) (Z = Br)", "note": "It's within the check.", "ωB97M-V": 127.3, "PBE0-D3(BJ)": 124.6, "r²SCAN-D4": 125.5, "ωB97M(2)": 132.0, "CCSD(T)": 131.4}], "agreement": {"margin": 4.0, "all methods": {"on_each_member's_sign": {"agree": 5, "disagree": 0}, "on_each_pair's_order": {"agree": 10, "disagree": 0}}, "PBE0-D3(BJ) against ωB97M-V": {"on_each_member's_sign": {"agree": 5, "disagree": 0}, "on_each_pair's_order": {"agree": 10, "disagree": 0}, "mean_difference": -2.18, "mean_absolute_difference_as_percent_of_the_mean_size": 1.9, "mean_absolute_difference_in_changes_between_members_as_percent_of_their_mean_size": 2.6}, "r²SCAN-D4 against ωB97M-V": {"on_each_member's_sign": {"agree": 5, "disagree": 0}, "on_each_pair's_order": {"agree": 10, "disagree": 0}, "mean_difference": 0.56, "mean_absolute_difference_as_percent_of_the_mean_size": 1.2, "mean_absolute_difference_in_changes_between_members_as_percent_of_their_mean_size": 5.6}, "ωB97M(2) against ωB97M-V": {"on_each_member's_sign": {"agree": 5, "disagree": 0}, "on_each_pair's_order": {"agree": 10, "disagree": 0}, "mean_difference": 3.78, "mean_absolute_difference_as_percent_of_the_mean_size": 3.3, "mean_absolute_difference_in_changes_between_members_as_percent_of_their_mean_size": 2.1}, "CCSD(T) against ωB97M-V": {"on_each_member's_sign": {"agree": 5, "disagree": 0}, "on_each_pair's_order": {"agree": 10, "disagree": 0}, "mean_difference": 3.22, "mean_absolute_difference_as_percent_of_the_mean_size": 2.8, "mean_absolute_difference_in_changes_between_members_as_percent_of_their_mean_size": 2.0}}}, {"quantity": "the length of the bond that breaks, in Å", "methods_and_checks": ["Relaxed in PBE0-D3(BJ), in the DFT code. On 33 measured gas-phase bond lengths, PBE0-D3(BJ) is off by a mean of 0.009 Å (0.5%), and passes the marks that were set beforehand."], "members": [{"member": "InH3(py) (Z = H)", "PBE0-D3(BJ)": 2.36}, {"member": "InMe3(py) (Z = Me)", "PBE0-D3(BJ)": 2.402}, {"member": "InF3(py) (Z = F)", "PBE0-D3(BJ)": 2.232}, {"member": "InCl3(py) (Z = Cl)", "PBE0-D3(BJ)": 2.254}, {"member": "InBr3(py) (Z = Br)", "PBE0-D3(BJ)": 2.266}]}]}